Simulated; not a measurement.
{"title": "On bare β-Ga₂O₃(010), one Ga atom takes 3 acnac", "sort": "removal by an acid", "process": "A model of a step in thermal atomic layer etching. Materials and reagents are varied systematically, so this pair needn't be a known or workable etch.", "surface": "bare β-Ga₂O₃(010). The reacting atom is one of the top Ga atoms, chosen for its low coordination. It starts with 3 O as neighbours.", "notation": "Each energy is that of its equation's right side less the left, so it's negative where energy is released. What isn't in square brackets is a gas. acnac is 4-iminopent-2-en-2-olate.", "series": [{"series": "On oxides, a metal atom takes 3 acnac", "what_changes": "the surface", "here": "bare β-Ga₂O₃(010)"}, {"series": "On bare β-Ga₂O₃(010), one Ga atom takes 3 of an anionic ligand", "what_changes": "the ligand", "here": "acnac"}, {"series": "On bare β-Ga₂O₃(010), one Ga atom takes one acnac after another", "what_changes": "their number", "here": 3}, {"series": "On oxides, a metal atom takes as many acnac as its valence", "what_changes": "the surface", "here": "bare β-Ga₂O₃(010)"}], "method": {"slab": "The slab was cut from the bulk crystal, with 6 planes, of which the lowest 2 are held. Its back is bare and relaxed. For this record DFT relaxed all but the 40 held atoms of the slab's 120 (Ga₄₈O₇₂), in a periodic cell of 11.59 by 12.21 Å at 104° (1.37 nm²) that is 27.5 Å high.", "dft": "Plane-wave PAW DFT in our DFT code, with a cutoff of 570 eV (around which the plane waves fade out), the Γ point alone, Gaussian smearing of 0.02 eV and a dipole correction. Each gas is one molecule in a box, at the same cutoff. Structures were converged on r²SCAN+rVV10's own forces, to 0.03 eV/Å unless a doubt says otherwise, by our optimiser, in which a learned potential only chooses the next point. Each energy is then a single point with a search for lower electronic states, magnetic ones included. The values in HSE06-D3(BJ), rev-vdW-DF2, RPBE and ωB97M-V are such single points on r²SCAN+rVV10's structures, and not those methods' own minima or saddles. RPBE has no dispersion term, so can put a state that dispersion binds, as it does a large adsorbed molecule, far too high.", "search": "Each changed surface was searched with the potential PET-MAD-S 1.6, learned from r²SCAN without spin, with D3(BJ) added, in 576 to 672 relaxations from random starts, short hot dynamics, ligands placed anew, hops of anions and hops of protons. Only forms in which every ligand is whole and bonded to the reacting atom, and no other metal atom has moved by over 1.6 Å, were counted. Those counts include a deeper search, from new starts and with more moves of anions, for the surface with 2 acnac on its Ga atom and 2 H on its O atoms, the surface with 3 acnac on its Ga atom and 3 H on its O atoms and the surface without its Ga atom and with 3 H in its place. The vacancy was also searched without the limit on moves, which gained 0.1 eV at most. More starts were then made from these states' forms and their relatives' (with other ligands, or more or fewer, on this slab or a like one), and most were first relaxed and ranked with a second learned potential. Such a start led DFT to the given form of [the surface with 2 acnac on its Ga atom and 2 H on its O atoms] and [the surface with 3 acnac on its Ga atom and 3 H on its O atoms]. This record's counts and times leave out that ranking, and the starts that weren't kept. Molecules' shapes and spins were searched with the learned potential OrbMol-v2. DFT relaxed the lowest one or few of each, and its own lowest is given. A lower form may exist.", "crystal": "The bulk crystal is Ga₂O₃ in the space group C2/m, relaxed in r²SCAN+rVV10, with a 7×7×4 mesh of k-points."}, "known_errors": ["This sort missed our check against whether acetylacetone etches oxide powders continuously, a little or not at all, which tests only an order. Over 9 cases, the energy of an atom's whole removal from one flat face in r²SCAN+rVV10 put 7 of 20 like pairs (35%) in the measured order, where the mark was 75% and chance gives 50%. So these energies alone don't tell which oxides an acid etches. No other acid was tested. Split afterwards, 4 of 6 pairs of one valence were right, but only 3 of the other 14. The likely reason is that these energies lack the entropy of the gas that is used up, and so favour a metal that takes more ligands.", "A search with twice the effort and another seed led DFT to a form of one of the changed surfaces over 0.1 eV lower in 11 of 46 repeated cases (by up to 1.33 eV). Those repeats were made without any deeper search. On halides, slabs with 1.5 to 2.1 times the atoms changed 12 cases' energies by 0.076 eV on average (2.1% of their mean size), and by at most 0.22. VASP, on the same structures and where it found the same total moments, changed 26 cases' energies by 0.035 eV on average (1.3% of their mean size), and by at most 0.18. A finer k-mesh changed 24 cases' energies by 0.007 eV on average (0.2% of their mean size), and by at most 0.08.", "With two or more ligands on the atom, one search alone can miss a far lower form. ", "Molecules and crystals passed our check of the changes between like cases, against measured or tabulated enthalpies, which include the vibrations that these energies lack. r²SCAN+rVV10's mean errors, with their shares of the enthalpies' mean size, were 0.17 eV (5%) for 19 sublimations of halides, 0.10 eV (9%) for 13 gaseous dimers and adducts, 0.31 eV (33%) for 9 gas reactions that each exchange two to four F for Cl (half of it from InF₃ alone) and 0.33 eV (35%) for 4 reactions that form gaseous acetylacetonates. In the first two groups its values mostly lie above the enthalpies. On r²SCAN+rVV10's structures the four shares were 4, 8, 50 and 52% in HSE06-D3(BJ); 11, 10, 39 and 46% in rev-vdW-DF2; 43, 42, 41 and 53% in RPBE; 4, 5, 35 and 24% in ωB97M-V.", "Energies are electronic ones, extrapolated to no smearing, with no zero-point, thermal or entropy terms and no spin–orbit coupling. They hold for this slab and coverage, and the slab's size wasn't varied for this case.", "These are differences between minima. No barrier was calculated, nor any decomposition of the ligands, and each gas is the one written molecule, though some would condense or form larger ones."], "doubts": ["Some of these results are doubtful; see the notes after them."], "values": [{"quantity": "energy to take up the last ligand from its acid", "definition": "[the surface with 2 acnac on its Ga atom and 2 H on its O atoms] + Hacnac → [the surface with 3 acnac on its Ga atom and 3 H on its O atoms]", "eV": {"r²SCAN+rVV10": -2.55, "HSE06-D3(BJ)": -2.39, "rev-vdW-DF2": -1.99, "RPBE": 0.55, "ωB97M-V": -2.68}, "agreement": "The 4 methods with dispersion agree on the sign, and span 0.69 eV, or 27% of r²SCAN+rVV10's value. RPBE, without dispersion, has the opposite sign to r²SCAN+rVV10."}, {"quantity": "energy for the atom to leave with its ligands", "definition": "[the surface with 3 acnac on its Ga atom and 3 H on its O atoms] → [the surface without its Ga atom and with 3 H in its place] + Ga(acnac)₃", "eV": {"r²SCAN+rVV10": 5.2, "HSE06-D3(BJ)": 5.17, "rev-vdW-DF2": 4.26, "RPBE": 0.3, "ωB97M-V": 5.42}, "agreement": "The 4 methods with dispersion agree on the sign, and span 1.16 eV, or 22% of r²SCAN+rVV10's value. RPBE, without dispersion, has the same sign as r²SCAN+rVV10."}, {"quantity": "energy of the whole removal from this site", "definition": "[the starting surface] + 3 Hacnac → [the surface without its Ga atom and with 3 H in its place] + Ga(acnac)₃", "eV": {"r²SCAN+rVV10": -3.58, "HSE06-D3(BJ)": -3.39, "rev-vdW-DF2": -3.12, "RPBE": -2.54, "ωB97M-V": -3.56}, "agreement": "The 4 methods with dispersion agree on the sign, and span 0.46 eV, or 13% of r²SCAN+rVV10's value. RPBE, without dispersion, has the same sign as r²SCAN+rVV10."}, {"quantity": "energy of the whole removal from the bulk crystal", "definition": "[one Ga atom's share of the bulk crystal] + 3 Hacnac → Ga(acnac)₃ + 1.5 H₂O", "eV": {"r²SCAN+rVV10": 0.4, "HSE06-D3(BJ)": 0.48, "rev-vdW-DF2": 0.4, "RPBE": 0.38, "ωB97M-V": 0.38}, "agreement": "The 4 methods with dispersion agree on the sign, and span 0.10 eV, or 25% of r²SCAN+rVV10's value. RPBE, without dispersion, has the same sign as r²SCAN+rVV10."}], "notes": ["With 2 acnac, 1 of the surface's own O has changed site. That state's energy includes this, on which the methods can differ much.", "With 2 acnac, the Ga atom has moved 4.0 Å from its site, and is already partly removed.", "With 3 acnac, 1 of the surface's own O has changed site. That state's energy includes this, on which the methods can differ much.", "With 3 acnac, the Ga atom has moved 3.5 Å from its site, and is already partly removed.", "Around the vacancy, 1 of the surface's own O has changed site. That state's energy includes this, on which the methods can differ much."], "states": {"about": "All of these are r²SCAN+rVV10's, unless a key names another method. An atom's number is its place in the cell, and a bonded neighbour is any atom within about 1.3 times the sum of the covalent radii. A slab's gap and edges are those of the whole thin slab at its k-points, surface states and underside included, so they aren't the material's own. Where a molecule has no bound empty level, its LUMO is a state of its box. The dipole is the whole cell's, and is positive where its positive end is on top. Numbers differ from state to state. Positions are those of the reacting atom, its ligands and their bonded neighbours, or of the atoms around a vacancy, with the vacuum along +z.", "each": [{"state": "the starting surface", "formula": "Ga₄₈O₇₂", "bonded_neighbours_Å": {"Ga104": "O111 1.73, O116 1.79, O98 1.83"}, "bonds_that_tie_it_to_the_surface_Å": {"Ga104": [1.73, 1.79, 1.83]}, "bader_charges_e": {"Ga104": 1.85}, "gap_eV": {"r²SCAN+rVV10": 1.92, "HSE06-D3(BJ)": 3.11}, "band_edges_from_the_vacuum_eV": {"r²SCAN+rVV10": {"highest_filled": -6.41, "lowest_empty": -4.48}, "HSE06-D3(BJ)": {"highest_filled": -7.19, "lowest_empty": -4.08}}, "dipole_e_Å": 0.0, "positions_Å": "O98 4.44 11.78 12.22; Ga104 4.29 10.41 13.43; O111 2.68 9.92 13.80; O116 5.84 9.57 13.76"}, {"state": "the surface with 2 acnac on its Ga atom and 2 H on its O atoms", "formula": "Ga₄₈C₁₀H₁₈N₂O₇₄", "other_starts_relaxed_by_dft_lie_higher_by_eV": [0.2, 0.24, 0.4, 0.94, 0.95, 0.98, 1.02], "bonded_neighbours_Å": {"Ga104": "O112 1.91, O116 1.94, O138 1.99, O123 2.35, N129 1.98, N144 1.98", "H121": "O98 0.99", "H122": "O111 0.97"}, "bonds_that_tie_it_to_the_surface_Å": {"Ga104": [1.91, 1.94]}, "ligands'_bonds_to_metal_atoms_Å": ["acnac: O123–Ga102 1.94, O123–Ga104 2.35, N129–Ga104 1.98", "acnac: O138–Ga104 1.99, N144–Ga104 1.98"], "rise_from_its_starting_place_Å": 1.85, "bader_charges_e": {"Ga104": 1.98, "O123": -1.25, "N129": -1.29, "O138": -1.26, "N144": -1.38, "sum over the ligands": -1.24}, "gap_eV": {"r²SCAN+rVV10": 2.01, "HSE06-D3(BJ)": 3.2}, "dipole_e_Å": 1.31}, {"state": "the surface with 3 acnac on its Ga atom and 3 H on its O atoms", "formula": "Ga₄₈C₁₅H₂₇N₃O₇₅", "other_starts_relaxed_by_dft_lie_higher_by_eV": [1.67, 1.76, 1.86, 2.37, 2.46, 2.51, 2.67], "bonded_neighbours_Å": {"Ga104": "O116 1.91, O124 1.93, O112 1.98, O154 2.08, O139 2.08, N145 1.97", "H121": "O98 0.98", "H122": "O111 0.97", "H123": "O118 1.01"}, "bonds_that_tie_it_to_the_surface_Å": {"Ga104": [1.91, 1.98]}, "ligands'_bonds_to_metal_atoms_Å": ["acnac: O124–Ga104 1.93, N130–Ga108 1.97", "acnac: O139–Ga102 1.97, O139–Ga104 2.08, N145–Ga104 1.97", "acnac: O154–Ga104 2.08, O154–Ga108 2.25, N160–Ga107 2.01"], "rise_from_its_starting_place_Å": 1.79, "bader_charges_e": {"Ga104": 2.03, "O124": -1.28, "N130": -1.36, "O139": -1.27, "N145": -1.32, "O154": -1.28, "N160": -1.34, "sum over the ligands": -1.89}, "gap_eV": {"r²SCAN+rVV10": 2.06, "HSE06-D3(BJ)": 3.13}, "band_edges_from_the_vacuum_eV": {"r²SCAN+rVV10": {"highest_filled": -4.55, "lowest_empty": -2.49}, "HSE06-D3(BJ)": {"highest_filled": -5.22, "lowest_empty": -2.09}}, "dipole_e_Å": 1.42, "positions_Å": "O98 4.36 11.78 12.30; Ga102 7.20 13.15 13.58; Ga104 7.25 10.14 15.22; Ga107 11.41 7.72 13.56; Ga108 5.67 8.05 13.67; O111 11.41 11.97 14.89; O112 8.69 10.16 13.86; O116 6.11 9.93 13.71; O118 5.94 6.04 13.76; H121 4.92 11.31 12.95; H122 10.89 12.77 15.08; H123 6.92 5.94 13.97; O124 5.74 10.21 16.41; C125 4.58 10.78 16.24; C126 4.46 12.23 16.61; C127 3.44 10.11 15.83; C128 3.31 8.73 15.52; C129 2.01 8.10 15.93; N130 4.20 7.95 14.98; H131 5.14 12.46 17.43; H132 4.72 12.84 15.74; H133 3.44 12.49 16.88; H134 2.51 10.65 15.95; H135 2.08 7.83 16.99; H136 1.18 8.81 15.84; H137 1.81 7.19 15.37; H138 3.84 6.99 14.88; O139 7.31 12.22 15.31; C140 7.69 12.93 16.36; C141 7.36 14.38 16.37; C142 8.40 12.39 17.41; C143 8.89 11.06 17.52; C144 9.87 10.79 18.62; N145 8.55 10.11 16.71; H146 6.30 14.52 16.15; H147 7.60 14.82 17.33; H148 7.94 14.88 15.59; H149 8.67 13.08 18.20; H150 10.79 11.35 18.44; H151 9.47 11.12 19.58; H152 10.11 9.73 18.68; H153 8.98 9.22 16.92; O154 7.26 8.06 15.25; C155 7.40 7.31 16.32; C156 6.17 6.89 17.05; C157 8.63 6.88 16.76; C158 9.90 7.01 16.11; C159 11.01 6.16 16.64; N160 10.13 7.83 15.11; H161 5.57 7.77 17.28; H162 5.57 6.25 16.39; H163 6.42 6.33 17.95; H164 8.62 6.24 17.64; H165 11.67 6.77 17.26; H166 10.62 5.36 17.25; H167 11.58 5.76 15.80; H168 9.31 8.36 14.83"}, {"state": "Hacnac", "formula": "C₅H₉NO", "bonded_neighbours_Å": {"H1": "N8 1.02"}, "bader_charges_e": {"H1": 0.51, "O2": -1.21, "N8": -1.28}}, {"state": "the surface without its Ga atom and with 3 H in its place", "formula": "Ga₄₇H₃O₇₂", "other_starts_relaxed_by_dft_lie_higher_by_eV": [0.09, 0.23], "bonded_neighbours_Å": {"H120": "O98 0.98", "H121": "O110 0.97", "H122": "O115 0.97", "O98": "H120 0.98, Ga64 1.88, Ga88 1.96", "O115": "H122 0.97, Ga107 1.87, Ga86 2.17", "Ga85": "O99 1.89, O71 1.91, O93 1.95, O75 1.95, O114 1.97", "Ga88": "O109 1.82, O70 1.94, O98 1.96, O96 1.98, O113 2.21", "Ga86": "O111 1.84, O72 1.92, O94 2.00, O100 2.02, O115 2.17", "Ga101": "O109 1.77, O112 1.84, O99 1.89, O110 1.98", "O110": "H121 0.97, Ga103 1.92, Ga101 1.98", "Ga103": "O111 1.78, O97 1.87, O114 1.88, O110 1.92"}, "gap_eV": {"r²SCAN+rVV10": 1.98, "HSE06-D3(BJ)": 3.16}, "dipole_e_Å": 0.21, "positions_Å": "Ga85 4.27 -1.89 12.07; Ga86 -1.05 -1.86 12.46; Ga88 6.83 1.89 12.49; O98 7.34 0.01 12.24; Ga101 4.10 1.10 13.76; Ga103 1.73 -1.05 13.75; O110 2.80 0.09 14.86; O115 -2.55 -2.35 13.94; H120 8.28 -0.10 12.50; H121 2.26 0.84 15.15; H122 -1.97 -2.25 14.71"}, {"state": "Ga(acnac)₃", "formula": "GaC₁₅H₂₄N₃O₃", "other_starts_relaxed_by_dft_lie_higher_by_eV": [0.07], "bonded_neighbours_Å": {"Ga1": "O17 1.99, O2 1.99, O32 2.01, N23 1.99, N8 2.00, N38 2.02"}, "bader_charges_e": {"Ga1": 2.0, "O2": -1.24, "N8": -1.29, "O17": -1.25, "N23": -1.29, "O32": -1.25, "N38": -1.3}, "homo_lumo_gap_eV": {"r²SCAN+rVV10": 3.48, "HSE06-D3(BJ)": 4.26}, "positions_Å": "Ga1 9.90 10.97 11.32; O2 10.60 11.36 9.50; C3 10.28 10.80 8.40; C4 11.20 11.09 7.24; C5 9.18 9.97 8.21; C6 8.22 9.69 9.20; C7 7.05 8.83 8.82; N8 8.33 10.11 10.44; H9 11.27 12.17 7.11; H10 12.20 10.74 7.49; H11 10.87 10.63 6.32; H12 9.02 9.56 7.22; H13 7.30 7.78 8.98; H14 6.18 9.06 9.44; H15 6.78 8.95 7.77; H16 7.56 9.83 11.03; O17 8.94 12.70 11.47; C18 9.47 13.87 11.49; C19 8.51 15.00 11.25; C20 10.81 14.14 11.73; C21 11.79 13.16 12.00; C22 13.19 13.64 12.26; N23 11.54 11.88 12.01; H24 7.69 14.95 11.97; H25 8.99 15.98 11.32; H26 8.06 14.88 10.26; H27 11.12 15.17 11.73; H28 13.19 14.51 12.93; H29 13.81 12.86 12.69; H30 13.65 13.96 11.32; H31 12.34 11.30 12.19; O32 10.94 9.25 11.31; C33 10.62 8.19 11.93; C34 11.29 6.93 11.44; C35 9.73 8.11 13.01; C36 9.11 9.22 13.62; C37 8.40 8.98 14.92; N38 9.17 10.44 13.12; H39 12.38 7.08 11.47; H40 11.03 6.06 12.03; H41 11.02 6.77 10.40; H42 9.58 7.15 13.46; H43 9.13 8.88 15.73; H44 7.73 9.81 15.16; H45 7.82 8.06 14.88; H46 8.70 11.14 13.69"}, {"state": "H₂O", "formula": "H₂O", "bonded_neighbours_Å": {"H1": "O2 0.96"}, "bader_charges_e": {"H1": 0.57, "O2": -1.14}}]}, "notes_on_the_results": {"doubts": ["In the surface with 2 acnac on its Ga atom and 2 H on its O atoms the ligands come within 2.9 Å of their periodic images, so its energy is that of a crowded layer.", "In the surface with 3 acnac on its Ga atom and 3 H on its O atoms the ligands come within 2.3 Å of their periodic images, so its energy is that of a crowded layer."]}, "run_times": ["r²SCAN+rVV10 relaxation in our DFT code, with the learned potential PET-MAD choosing the steps, 23 runs (120 to 168 atoms): 57 to 347 s each on 16 vCPUs (AMD EPYC, AMD EPYC 9755, Intel Xeon).", "r²SCAN+rVV10 single point in our DFT code, with a search for lower electronic states, 23 runs (120 to 168 atoms): 66 to 302 s each on 16 vCPUs (AMD EPYC, AMD EPYC 9755, Intel Xeon).", "search for low forms with the learned potential PET-MAD and D3(BJ), 9 runs (122 to 168 atoms): 1,364 to 4,917 s each on 16 vCPUs (AMD EPYC, Intel Xeon).", "search for low forms with the learned potential PET-MAD and D3(BJ) (120 atoms): 2,287 s on 32 vCPUs (AMD EPYC).", "rev-vdW-DF2 single point in our DFT code, with a search for lower electronic states, 5 runs (120 to 168 atoms): 42 to 140 s each on 16 vCPUs (AMD EPYC, AMD EPYC 9755).", "RPBE single point in our DFT code, with a search for lower electronic states, 5 runs (120 to 168 atoms): 30 to 96 s each on 16 vCPUs (AMD EPYC, AMD EPYC 9755).", "HSE06-D3(BJ) single point in our DFT code, with a search for lower electronic states, 2 runs (120 to 122 atoms): 12 to 14 s each on one H200.", "ωB97M-V single point in our DFT code, with a search for lower electronic states, 2 runs (120 to 122 atoms): 27 to 41 s each on one H200.", "HSE06-D3(BJ) single point in our DFT code, with a search for lower electronic states, 3 runs (122 to 168 atoms): 17 to 21 s each on one H100.", "ωB97M-V single point in our DFT code, with a search for lower electronic states, 3 runs (122 to 168 atoms): 35 to 43 s each on one H100.", "search for a molecule's low forms with the learned potential OrbMol-v2, 3 runs (3 to 46 atoms): 8 to 562 s each on 8 vCPUs (AMD EPYC, Intel Xeon).", "r²SCAN+rVV10 relaxation of a molecule in our DFT code, with the learned potential OrbMol-v2 choosing the steps, 4 runs (3 to 46 atoms): 14 to 184 s each on 16 vCPUs (AMD EPYC).", "r²SCAN+rVV10 single point of a molecule in our DFT code, with a search for lower electronic states, 2 runs (3 to 16 atoms): 32 to 53 s each on 8 vCPUs (AMD EPYC).", "rev-vdW-DF2 single point of a molecule in our DFT code, with a search for lower electronic states, 2 runs (3 to 16 atoms): 18 to 33 s each on 8 vCPUs (AMD EPYC).", "RPBE single point of a molecule in our DFT code, with a search for lower electronic states, 2 runs (3 to 16 atoms): 11 to 18 s each on 8 vCPUs (AMD EPYC).", "HSE06-D3(BJ) single point of a molecule in our DFT code, with a search for lower electronic states, 2 runs (16 to 46 atoms): 19 to 22 s each on one H200.", "ωB97M-V single point of a molecule in our DFT code, with a search for lower electronic states, 2 runs (16 to 46 atoms): 20 to 60 s each on one H200.", "r²SCAN+rVV10 single point of a molecule in our DFT code, with a search for lower electronic states, 2 runs (46 atoms): 76 to 98 s each on 16 vCPUs (AMD EPYC).", "rev-vdW-DF2 single point of a molecule in our DFT code, with a search for lower electronic states (46 atoms): 84 s on 16 vCPUs (AMD EPYC).", "RPBE single point of a molecule in our DFT code, with a search for lower electronic states (46 atoms): 54 s on 16 vCPUs (Intel Xeon).", "HSE06-D3(BJ) single point of a molecule in our DFT code, with a search for lower electronic states (3 atoms): 20 s on 8 vCPUs (AMD EPYC).", "ωB97M-V single point of a molecule in our DFT code, with a search for lower electronic states (3 atoms): 66 s on 8 vCPUs (AMD EPYC).", "r²SCAN+rVV10 single point of the bulk crystal in our DFT code, with a search for lower electronic states (10 atoms): 12 s on 16 vCPUs (AMD EPYC).", "rev-vdW-DF2 single point of the bulk crystal in our DFT code, with a search for lower electronic states (10 atoms): 10 s on 16 vCPUs (AMD EPYC).", "RPBE single point of the bulk crystal in our DFT code, with a search for lower electronic states (10 atoms): 10 s on 16 vCPUs (AMD EPYC).", "HSE06-D3(BJ) single point of the bulk crystal in our DFT code, with a search for lower electronic states (10 atoms): 19 s on one H100.", "ωB97M-V single point of the bulk crystal in our DFT code, with a search for lower electronic states (10 atoms): 25 s on one H100."]}